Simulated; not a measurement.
{"formula": "Li3N", "space_group": "P6/mmm", "property": "relaxed structure and ground state", "method": {"name": "PBE+D3", "program": "dft", "in_general": "The crystal is relaxed with density functional theory in a plane-wave PAW code, using PBE+D3, with spin. That is PBE, a GGA functional, with the D3(BJ) correction for dispersion forces. DFT starts from a learned potential's guess (PET-MAD or PET-OMat) where that lies near the starting structure, and from the starting structure too where the guess goes far. A few collinear magnetic orders are tried wherever a moment survives, and the relaxation keeps the starting symmetry unless such an order lowers it. All this is at 0 K, for perfectly ordered crystals, without zero-point energy, spin–orbit coupling or a Hubbard U."}, "values": {"volume_Å3_per_atom": 10.33, "density_g_per_cm3": 1.4, "formation_energy_eV_per_atom": -0.487, "band_gap_eV": 1.15, "least_direct_gap_eV": 1.47, "magnetic_order": "none"}, "structure": {"cell": {"a": 3.554, "c": 3.776}, "sites": [["Li", "1a", 0, 0, 0], ["Li", "2d", "1/3", "2/3", 0.5], ["N", "1b", 0, 0, 0.5]], "relaxed_in": "PBE+D3", "starting_structure": "a measured one from the Crystallography Open Database", "before_relaxation": {"space_group": "P6/mmm", "cell": {"a": 3.677, "c": 3.88}, "sites": [["Li", "1a", 0, 0, 0], ["Li", "2d", "1/3", "2/3", 0.5], ["N", "1b", 0, 0, 0.5]]}}, "measured": ["Measured at an unlisted temperature: a = 3.677 Å and c = 3.880 Å (Cabana et al., Inorganic Chemistry, 2004; COD 4311893). The relaxed volume is 9.1% smaller."], "notes_on_the_results": {"notes": ["Relaxed Li₃N: space group P6/mmm, 4 atoms in the primitive cell, 10.33 Å³ per atom, 1.40 g/cm³", "Neighbours: Li1 has 2 N at 1.89 Å (180° apart). Li2 has 3 Li at 2.05 Å and 3 N at 2.05 Å. N has 8 Li (2 at 1.89 and 6 at 2.05 Å) [NLi₈ hexagonal bipyramid].", "Formation energy: −0.487 eV per atom, from bcc Li (space group Im-3m) and N₂ molecules.", "Magnetism: no moments survive from a start with parallel spins.", "Band gap (PBE+D3): 1.15 eV, indirect, from A to L. The least direct gap is 1.47 eV, at Γ."]}, "run_times": {"this_calculation": ["PBE+D3 single point, 2 runs (4 atoms): 1 s (1,210 k-points) and 4 s (294 k-points, spin-polarised) on 4 vCPUs (Intel Xeon).", "PBE+D3 relaxation (4 atoms, 294 k-points, 5 steps): 2 s on 4 vCPUs (Intel Xeon).", "PBE+D3 single point with band energies, 3 runs (4 atoms, 294 k-points): from 1 s (bands at 26 k-points) to 3 s (bands at 129 k-points) on 4 vCPUs (Intel Xeon), summing to 5 s.", "s-dftd3, D3 dispersion energies at several volumes (4 atoms): 2 s on 4 vCPUs (AMD EPYC).", "Together these used 56 vCPU-seconds."]}}